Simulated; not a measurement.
{"formula": "CaCdSn2Se4", "space_group": "P2/m", "property": "point defect", "of": {"defect": "La on Ca's site"}, "method": {"name": "HSE06 supercell at one k-point, with the atoms held where r²SCAN+rVV10 left them after a search in PBEsol, and corrected for its size", "program": "VASP 6.6.1, with our DFT code for the band gap and the permittivities, and pydefect 0.10.1 for the correction", "known_error": "Twenty donors' levels were 0.13 eV from measured ones on average, but the eight deeper than 0.1 eV were 0.3 off and the worst 1.2; those tests had no host whose gap r²SCAN closes."}, "notes": ["Charges from +1 to −1 were calculated, in a supercell of 48 atoms whose images lie 11.0 Å apart. There, at one mean-value k-point, away from Γ, VASP relaxed ten defect structures with PBEsol, and then, with r²SCAN+rVV10, the best at each charge that the defect held. A relaxation stops, often at its first step in the second functional, once it is predicted to gain under 4 meV more in the first or 8 meV in the second, and that gain is counted. One that runs out of steps may have up to 50 meV left. The size correction (after Kumagai and Oba) uses a static permittivity of 91 to 124 by axis, from our DFT code's perturbation theory with r²SCAN. That functional gives this crystal next to no gap, so the permittivity is a rough one, from a coarse k-mesh that avoids the points of high symmetry, and with the response to a field in HSE06.", "A shallow level's depth isn't the hybrid's own, since the model takes its mass and permittivity from the study in r²SCAN.", "The values leave out spin–orbit coupling."], "caution": "Some of these results are doubtful; see the notes after them.", "structure": {"cell": {"a": 7.232, "b": 4.174, "c": 7.271, "beta": 109.65}, "sites": [["Ca", "1a", 0, 0, 0], ["Cd", "1e", 0.5, 0.5, 0], ["Sn", "1f", 0, 0.5, 0.5], ["Sn", "1g", 0.5, 0, 0.5], ["Se", "2m", 0.2599, 0, 0.764], ["Se", "2n", 0.2494, 0.5, 0.2411]], "relaxed_in": "r²SCAN+rVV10", "starting_structure": "a calculated one from the Alexandria database"}, "values": {"host_band_gap_eV": 0.27, "stable_charges": [1, 0], "transition_levels": [{"charges": "+1/0", "above_valence_band_eV": 0.27, "below_conduction_band_eV": 0.0, "kind": "shallow donor"}]}, "ground_state": {"method": "r²SCAN+rVV10", "program": "our DFT code", "energy_above_hull_meV_per_atom": 81, "magnetic_order": "none"}, "notes_on_the_results": {"notes": ["VASP then ran HSE06 on two of the defect's structures and on the perfect cell, with the atoms held. Those are the states that were stable in r²SCAN or might become so, with any other spin that lay lowest in PBEsol but that neither of the two could hold, and the hybrid hasn't tested any other charge. The valence-band top is the perfect cell's highest level, moved by r²SCAN's step from its k-point to the true top, and the gap of 0.3 eV is HSE06's by our DFT code.", "As the Fermi level rises through the gap, the defect's charge goes from +1 to 0. (+1/0) is shallow: no deeper state of its electron was found, and a hydrogen-like model with a calculated band mass of 0.19 free-electron masses binds it by under 0.01 eV. No negative state was found to be stable in the gap.", "Counting from the valence-band top, the study from r²SCAN+rVV10's energies, in the same gap, has (+1/0) shallow, under 0.01 eV from the conduction-band bottom by a hydrogen-like model.", "At a charge of +1, it has 6 Se at 2.94 to 2.98 Å, where Ca had 6 Se at 2.93 Å.", "Where La has a partly filled d or f shell, its levels are less sure, since its structures and spins come from semilocal functionals, and a hybrid too can misplace such a shell. At a charge of −1 the extra electrons spread widely from each of the search's usual starting structures that settled in PBEsol, whose conduction band lies too low. So four distorted starting structures were relaxed again at a k-point where that band lies 0.08 eV higher. None gave a settled structure with those electrons localised in the gap. A DX centre isn't ruled out.", "With so narrow a gap in r²SCAN the bands are far from parabolic, so the band mass is rough, and so is a shallow level's depth. Only the nearest neighbours are listed, so longer bonds may be left out.", "In r²SCAN+rVV10 the crystal's bands meet or nearly do, so its step to the valence-band top is rough.", "The remaining notes are on the crystal's structure and ground state.", "The ground state's bands, in r²SCAN+rVV10, touch or overlap only slightly, and that functional can close a real gap."]}, "run_times": {"this_property": ["Our DFT code, r²SCAN single point, 2 runs (8 atoms): 12 s (48 k-points) and 30 s (200 k-points) on 4 vCPUs (Intel Xeon).", "Our DFT code, r²SCAN single point with band energies, 2 runs (8 atoms, 120 k-points): 12 s (bands at 193 k-points) and 49 s (bands at 951 k-points) on 16 vCPUs.", "Our DFT code, r²SCAN single point with band energies, 2 runs (8 atoms): 22 s (120 k-points, bands at 10 k-points) and 24 s (96 k-points, bands at 4 k-points) on 4 vCPUs (Intel Xeon).", "Our DFT code, HSE06 single point with band energies, 2 runs (8 atoms, 80 k-points): 1.9 min (bands at 2 k-points) and 3.8 min (bands at 5 k-points) on 16 vCPUs.", "Our DFT code, r²SCAN DFPT permittivity and Born charges with their ground state (8 atoms, 48 k-points): 2.9 min on 16 vCPUs (Intel Xeon).", "Our DFT code, HSE06 DFPT permittivity and Born charges with their ground state (8 atoms, 48 k-points): 14 min on 32 vCPUs (Intel Xeon).", "Our DFT code, r²SCAN DFPT Γ-point phonons with their ground state (8 atoms, 48 k-points): 8.3 min on 16 vCPUs (Intel Xeon).", "pydefect, finite-size charge corrections, 11 runs: 1 to 3 s each on 4 vCPUs (AMD EPYC), summing to 20 s.", "Its runs, timed or not, include those on the perfect crystal, and the semilocal search for the defect's structures."]}}